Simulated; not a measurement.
{"formula": "LiBa3IrO6", "space_group": "C2/c", "property": "refractive index and optical absorption", "method": {"name": "r²SCAN by independent particles, moved to HSE06's gap, without excitons, local fields, phonons or spin–orbit coupling", "program": "The DFT code (and the DFT code for the ground state's spin–orbit coupling)", "known_error": "We have no test on magnets, and in our tests on 54 other crystals with direct gaps over 1.2 eV, it missed the refractive index measured below the gap by 3% on average."}, "notes": ["Spin–orbit coupling, which is left out, may change the gap and this spectrum.", "The onsets share the error of HSE06's gap. In our one test on a magnet of a 4d or 5d metal HSE06's gap was about 2 eV wider than the measured one, and in 44 magnetic insulators of 3d metals it missed by 0.7 eV on average.", "The remaining notes are on the crystal's structure and ground state.", "The magnetic orders were compared without spin–orbit coupling, which is strong on Ir, and can change which is lowest.", "r²SCAN can choose the wrong magnetic order, or give one to a crystal that really has none."], "caution": "Some of these results are doubtful; see the notes after them.", "structure": {"cell": {"a": 9.511, "b": 10.145, "c": 7.099, "beta": 93.5}, "sites": [["Li", "4e", 0, 0.7359, 0.25], ["Ba", "4e", 0, 0.3941, 0.25], ["Ba", "8f", 0.1834, 0.0721, 0.3971], ["Ir", "4c", 0.25, 0.25, 0], ["O", "8f", 0.0788, 0.1591, 0.0552], ["O", "8f", 0.1312, 0.4051, 0.9096], ["O", "8f", 0.2205, 0.1845, 0.7305]], "relaxed_in": "r²SCAN", "starting_structure": "a calculated one from the Open Quantum Materials Database"}, "values": {"refractive_index_at_long_wavelengths": 2.24, "electronic_permittivity": 5.04, "refractive_index_at_589_nm": 2.25, "refractive_index_at_589_nm_by_polarisation": {"along b": 1.95, "perpendicular to the ab plane": 2.1, "along a": 2.63}, "birefringence_at_long_wavelengths": 0.092, "birefringence_at_589_nm": 0.677, "abbe_number": null, "onset_of_direct_absorption_at_1_per_μm_eV": 1.69, "onset_above_band_gap_eV": 0.04, "onset_of_direct_absorption_at_10_per_μm_eV": 1.73, "direct_absorption_at_589_nm_per_μm": 13, "efficiency_of_an_ideal_solar_cell_0.5_μm_thick_by_direct_absorption_percent": 23.8}, "ground_state": {"method": "r²SCAN", "program": "The DFT code, and the DFT code for spin–orbit coupling, in r²SCAN's locally collinear form", "energy_above_hull_meV_per_atom": 0, "magnetic_order": "antiferromagnetic", "kind_of_order_is_decided_in_this_method": false}, "notes_on_the_results": {"notes": ["Every transition is moved up by 1.20 eV, which makes the least direct gap 1.69 eV, as in HSE06. The band gap in HSE06 is 1.65 eV, and without phonons nothing is absorbed between the two.", "The transition across r²SCAN's least direct gap is forbidden or nearly so: its Kane energy 2|p|²/m is under 0.01 eV. No transition at that point up to 3.0 eV higher has a mean Kane energy of 1 eV. But absorption is strong just above that gap, so the transition across the least direct gap doesn't describe the edge.", "The polarisations' onsets lie close together: their spread, from where one reaches 1 per μm to where all do, is 0.04 eV.", "Up to 9 eV, the mean ε₂, smoothed by 0.1 eV, has 7 peaks, of which the lowest in energy and the most prominent are 2.2 at 1.8 eV, 2.2 at 2.1 eV, 3.3 at 4.0 eV and 6.9 at 8.6 eV.", "Light of 589 nm lies above the direct gap, so the index there is the real part of a complex one, which we haven't tested and which can change fast with the wavelength. The mean index doesn't rise from 656 nm to 486, where it is 1.97 and 1.80, so it has no Abbe number.", "The mean indices, the absorption, its onsets and the efficiency are from n and k averaged over the three principal polarisations, whose permittivities are the eigenvalues of the complex tensor. The electronic permittivity is the mean of those eigenvalues in the static limit, and so needn't be the mean index squared. At 589 nm the three polarisations have indices of 1.95, 2.10 and 2.68, and coefficients 4πk/λ of 1.5, 6.7 and 31 per μm. The principal polarisations aren't all linear here, so their indices differ from those of linear ones, which give the birefringence. Where the polarisations differ much, a real film or powder can be far from their mean, depending on its grains' size and orientation.", "Sunlight (AM1.5G) offers 24.2 mA/cm² above the band gap of 1.65 eV, of which a film 500 nm thick on a mirror, with no reflection at its front, absorbs 19.3. With only the radiative loss of a perfect absorber with that gap, a film's efficiency would be 23.8%. That is as uncertain as the absorption near the edge.", "The shift exceeds the gap that it corrects, so the strength of the absorption near the edge is uncertain. Where that absorption is strong, the index is uncertain too, even at long wavelengths. In a magnet one shift for all transitions is crude, and those within an ion's own shell, which colour many such crystals, are missing. If p, d or f levels of Ir form a band edge, spin–orbit coupling mixes them, which can brighten a weak or forbidden transition, though not one that parity forbids.", "HSE06 can hold up moments and open a false gap in a compound of a 4d or 5d metal that is really a metal, as many ruthenates and molybdates are.", "The remaining notes are on the crystal's structure and ground state.", "The crystal's relaxation began in space group R-3c with 22 atoms in the primitive cell, and didn't keep that symmetry.", "Against the structure on which the magnetic orders were first compared, the lowest one's relaxation strains the crystal by up to 1.7% and shifts atoms by up to 0.14 Å.", "Without a U, the gap in r²SCAN of a compound with moments on an open d shell can be several times too narrow.", "By the formula's charges, its Ir has four 5d electrons, and in an octahedron spin–orbit coupling usually leaves such an ion with no moment (J = 0). So the real crystal may well have no moments on Ir, and no order of them. In our tests K₂OsBr₆ and Ba₂YIrO₆ kept their moments even with the coupling, though both are really non-magnetic (Warzanowski et al., doi:10.1103/PhysRevB.108.125120, 2023; and Hammerath et al., arXiv:1707.06027, 2017).", "The two runs' gaps are 0.54 eV with the coupling and 0.45 eV without it, and the gap that is given adds that change to the ground state's own. With the coupling, single spins ended up to 41° from their starting order and axis, so its changes include that.", "With spin–orbit coupling, Ir's spin density can point many ways within each atom, and r²SCAN has no unique form for that. The run with it takes the locally collinear form, which follows the spin's direction at each point. The gap and Ir's spin can depend strongly on that choice, and on the code. The projected form, which is the DFT code's default and takes only the spin along one axis, tends to give narrower gaps, and the multicollinear form wider ones. None is known to be the most accurate."]}, "run_times": {"this_property": ["HSE06 single point with band energies (44 atoms, 12 k-points, bands at 7 k-points, spin-polarised): 97 s on 32 vCPUs (Intel Xeon).", "r²SCAN single point with independent-particle optics (44 atoms, 64 k-points, 393 bands, k·p interpolation between the k-points, spin-polarised): 6.2 min on 16 vCPUs (Intel Xeon).", "r²SCAN single point with independent-particle optics (44 atoms, 64 k-points, 1 k-point for the optics, 131 empty bands, spin-polarised): 4.5 min on 16 vCPUs (Intel Xeon).", "Together these used 3.7 vCPU-hours."]}}